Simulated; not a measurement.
{"formula": "GdBi2AuO6", "space_group": "P2/m", "property": "lattice thermal conductivity", "of": {"temperature_K": 300}, "method": {"name": "the phonons' Boltzmann equation with three-phonon, four-phonon and isotope scattering but none by spins, and wave-like tunnelling between branches, on forces from r²SCAN", "program": "The DFT code, phono3py 4.13 and FourPhonon 1.3, with our own scripts for the force constants", "known_error": "In our test of r²SCAN near 300 K on 44 crystals that are bonded in three dimensions, it lay typically 13% above single crystals' measured values and 50% above polycrystals', and one in ten was off by a factor of 2. None of those was a metal or a magnet, or held hydrogen."}, "notes": ["The crystal is taken as perfectly ordered, and any mixing of its elements on one kind of site, as in a solid solution, would usually lower the conductivity, and greatly if their masses differ widely.", "The conductivity is a mean over directions, for the perfect lattice as it is at 0 K, whether or not that survives to this temperature.", "The force constants were fitted to the forces in 70 randomly displaced supercells, with Born charges found by perturbation theory with PBEsol, on the crystal as relaxed in that.", "The forces are those of the antiferromagnetic state that was calculated, at 0 K. Heat that the spins carry is left out, and so is their scattering of phonons. That scattering would lower the lattice's part, above all where the spins are disordered. In our test at 300 K, MnF₂, MnO and MnTe, and NiO and Fe₂O₃ with a U, came out at 0.7 to 1.4 times their measured conductivities, but Cr₂O₃ at 3.4 times.", "The strongest bonds set the cubic forces' share, which says little of a loosely held atom.", "The carriers' medians are weighted by the heat that each mode carries, and that of the free path needn't be the product of the other two. These medians follow whichever modes still carry the heat, so more scattering can raise them.", "Branches are counted from the lowest at each wavevector.", "The phonons' mesh has 819 wavevectors, and a listed mode's share of the heat is that of all its equivalent wavevectors together. The modes nearest Γ also stand for the longer waves that the mesh misses, so their shares, and those of the lowest frequencies, depend on the mesh.", "Tunnelling between branches is in the conductivity, and is left out of the shares of the heat and of the medians.", "The heat capacity and the diffusivity too are the vibrations' alone.", "Wavevectors q are in the reciprocal axes of the conventional cell.", "The vibrations are calculated without spin–orbit coupling, which can shift them with such heavy atoms.", "The remaining notes are on the crystal's structure and ground state.", "The gap in r²SCAN is typically 20 to 30% too narrow, by our tests.", "r²SCAN can choose the wrong magnetic order, or give one to a crystal that really has none."], "values": {"conductivity_W_per_m_K": 5.3, "conductivity_by_axis_W_per_m_K": {"a": 4.8, "b": 5.6, "c": 5.8}, "principal_conductivities_W_per_m_K": [4.1, 5.6, 6.2], "isotopically_pure_conductivity_W_per_m_K": 5.3, "conductivity_in_100_nm_grains_W_per_m_K": 3.6, "conductivity_by_axis_within_one_100_nm_grain_W_per_m_K": {"a": 3.4, "b": 3.8, "c": 3.7}, "frequency_below_which_heat_is_carried_in_100_nm_grains_cm-1": {"50%": 57, "90%": 256}, "percent_of_heat_by_the_lowest_three_branches_in_100_nm_grains": 66, "lattice_thermal_diffusivity_mm2_per_s": 2.3, "isochoric_heat_capacity_MJ_per_m3_K": 2.29, "heat_carriers": {"median_free_path_nm": 37, "median_speed_km_per_s": 2.1, "median_lifetime_ps": 16, "percent_of_heat_capacity_that_carries_half_the_heat": 1.1}, "frequency_below_which_heat_is_carried_cm-1": {"50%": 44, "90%": 128}, "percent_of_heat_by_frequency_cm-1": {"0 to 50": 58, "50 to 100": 28, "100 to 150": 5, "150 to 200": 1, "200 to 250": 1, "250 to 300": 2, "300 to 350": 1, "over 350": 4}, "percent_of_heat_by_branch": {"1": 25, "2": 29, "3": 23, "4": 3, "5": 2, "6": 2, "7 to 30": 16}, "modes_that_carry_the_most_heat": [{"branch": 3, "at": "q = (0, 0, 1/7)", "equivalent_wavevectors": 2, "frequency_cm-1": 30, "speed_km_per_s": 4.4, "lifetime_ps": 70, "percent_of_heat": 3.5}, {"branch": 3, "at": "q = (0, 1/9, 0)", "equivalent_wavevectors": 2, "frequency_cm-1": 33, "speed_km_per_s": 4.9, "lifetime_ps": 55, "percent_of_heat": 3.2}, {"branch": 2, "at": "q = (0, 1/9, 1/7)", "equivalent_wavevectors": 4, "frequency_cm-1": 26, "speed_km_per_s": 2.8, "lifetime_ps": 71, "percent_of_heat": 2.4}, {"branch": 3, "at": "q = (0, 1/9, 1/7)", "equivalent_wavevectors": 4, "frequency_cm-1": 39, "speed_km_per_s": 4.0, "lifetime_ps": 30, "percent_of_heat": 2.1}, {"branch": 1, "at": "q = (1/13, 0, 0)", "equivalent_wavevectors": 2, "frequency_cm-1": 11, "speed_km_per_s": 2.2, "lifetime_ps": 170, "percent_of_heat": 1.9}, {"branch": 2, "at": "q = (1/13, 1/9, −1/7)", "equivalent_wavevectors": 4, "frequency_cm-1": 30, "speed_km_per_s": 2.7, "lifetime_ps": 54, "percent_of_heat": 1.6}, {"branch": 1, "at": "q = (0, 0, 1/7)", "equivalent_wavevectors": 2, "frequency_cm-1": 10, "speed_km_per_s": 1.7, "lifetime_ps": 180, "percent_of_heat": 1.4}, {"branch": 2, "at": "q = (1/13, 1/9, 0)", "equivalent_wavevectors": 4, "frequency_cm-1": 21, "speed_km_per_s": 2.2, "lifetime_ps": 70, "percent_of_heat": 1.4}], "heat_capacity_weighted_anharmonic_linewidth_percent_of_frequency": 3.3, "cubic_forces_at_classical_thermal_displacements_percent_of_harmonic": 16, "four_phonon_percent_of_heat_carrying_phonons_scattering": 6, "tunnelling_percent_of_conductivity": 6}, "structure": {"cell": {"a": 3.929, "b": 5.606, "c": 6.921, "beta": 98.76}, "sites": [["Gd", "1a", 0, 0, 0], ["Bi", "2n", 0.4028, 0.5, 0.7413], ["Au", "1c", 0, 0, 0.5], ["O", "2j", 0.5, 0.2613, 0], ["O", "4o", 0.0638, 0.2399, 0.2942]], "relaxed_in": "r²SCAN", "starting_structure": "a calculated one, made by putting other elements into a structure from the Materials Project or the Crystallography Open Database and relaxing it with the learned potential PET-OMat"}, "ground_state": {"method": "r²SCAN", "program": "dft", "energy_above_hull_meV_per_atom": 0, "magnetic_order": "antiferromagnetic"}, "notes_on_the_results": {"notes": ["The direction of the lowest principal value lies 28° from the normal to b and c.", "The conductivity would be 6% higher without four-phonon scattering, and unchanged in the relaxation-time approximation.", "Our own correction for the longest sound waves, which phono3py's mesh samples poorly, gives 12% of the conductivity.", "The grains' walls are taken to scatter every phonon. The conductivity in grains includes 0.34 W/(m K) of tunnelling, which was calculated again with the walls' scattering added to the modes' widths. The values by axis within one grain include tunnelling.", "Tunnelling isn't calculated again for the mean values without four-phonon scattering and with one isotope of each element, but is held at 0.34 W/(m K).", "By the fitted force constants, the lowest optical mode at Γ is 76 cm⁻¹, moving the atoms mostly along a, with 98% of its kinetic energy on Bi; and the lowest mode of the waves that double the cell, at q = (0, 0, 1/2), is 26 cm⁻¹, moving the atoms mostly along a, with 63% of its kinetic energy on Bi, 26% on Gd and 11% on O. Under 40 cm⁻¹ the fit can be off by tens of cm⁻¹, and can hide a weak instability. A mode can be low because its atoms are heavy, so these shares needn't show which atom is held most loosely.", "A separate calculation of its harmonic spectrum, by frozen waves, found no imaginary mode at its own wavevectors."]}, "run_times": {"this_property": ["Drawing of randomly displaced supercells: 3 s on 4 vCPUs (AMD EPYC).", "r²SCAN single point, 74 runs (spin-polarised): from 29 s (60 atoms, 9 k-points) to 3.8 min (100 atoms, 12 k-points) on 16 vCPUs, summing to 1.8 h.", "PBEsol single point (20 atoms, 36 k-points, spin-polarised): 16 s on 4 vCPUs (Intel Xeon).", "PBEsol single point (20 atoms, 144 k-points, spin-polarised): 21 s on 16 vCPUs (Intel Xeon).", "PBEsol relaxation (20 atoms, 36 k-points, spin-polarised, 7 steps): 12 s on 16 vCPUs (Intel Xeon).", "PBEsol single point with band energies, 2 runs (20 atoms, 144 k-points, spin-polarised): 21 s (bands at 20 k-points) and 38 s (bands at 79 k-points) on 16 vCPUs (Intel Xeon).", "PBEsol DFPT permittivity and Born charges with their ground state (20 atoms, 84 k-points, further k-points of its own for the field's response, spin-polarised): 81 s on 16 vCPUs (Intel Xeon).", "phono3py and FourPhonon, phonon Boltzmann transport with three-phonon scattering and randomly sampled four-phonon processes, after a fit of force constants to given forces (10 atoms, 819 three-phonon q-points): 4.9 min on 16 vCPUs (AMD EPYC).", "Together these used 30 vCPU-hours."]}}